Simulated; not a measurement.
{"formula": "Ba6Te3SeS2", "space_group": "C2/m", "property": "point defect", "of": {"defect": "La on Ba's site", "site": ["Ba", "4i", 0.2376, 0, 0.729]}, "method": {"name": "HSE06 supercell at one k-point, with the atoms held where r²SCAN+rVV10 left them after a search in PBEsol, and corrected for its size", "program": "VASP 6.6.1, with our DFT code for the band gap and the permittivities, and pydefect 0.10.1 for the correction"}, "notes": ["Charges from +1 to −1 were calculated, in a supercell of 48 atoms whose images lie 12.6 Å apart. There, at one mean-value k-point, away from Γ, VASP relaxed eleven defect structures with PBEsol, and then, with r²SCAN+rVV10, the best at each charge that the defect held. A relaxation stops, often at its first step in the second functional, once it is predicted to gain under 4 meV more in the first or 8 meV in the second, and that gain is counted. One that runs out of steps may have up to 50 meV left. The size correction (after Kumagai and Oba) uses a static permittivity of 12.1 to 12.3 by axis. Of two sites it is on the one that is lowest at a charge of +1, by 0.02 eV in PBEsol. Its other charges were started only there, and on another site its levels may differ.", "Only the nearest neighbours are listed, so longer bonds may be left out.", "A shallow level's depth isn't the hybrid's own, since the model takes its mass and permittivity from the study in r²SCAN.", "The remaining notes are on the crystal's structure and ground state.", "The gap in r²SCAN+rVV10 is typically 20 to 30% too narrow, by our tests.", "With spin–orbit coupling a gap in r²SCAN+rVV10 is usually too narrow, so it needn't be nearer the real one than the gap without."], "caution": "Some of these results are doubtful; see the notes after them.", "values": {"host_band_gap_eV": 2.35, "stable_charges": [1, 0], "transition_levels": [{"charges": "+1/0", "above_valence_band_eV": 2.31, "below_conduction_band_eV": 0.04, "kind": "shallow donor"}]}, "structure": {"cell": {"a": 8.233, "b": 14.259, "c": 8.277, "beta": 109.37}, "sites": [["Ba", "4i", 0.2376, 0, 0.729], ["Ba", "8j", 0.246, 0.3306, 0.73], ["Te", "2a", 0, 0, 0], ["Te", "4g", 0, 0.3351, 0], ["Se", "2d", 0, 0.5, 0.5], ["S", "4h", 0, 0.167, 0.5]], "relaxed_in": "r²SCAN+rVV10", "starting_structure": "a calculated one from the Alexandria database"}, "ground_state": {"method": "r²SCAN+rVV10", "program": "our DFT code", "energy_above_hull_meV_per_atom": 26, "magnetic_order": "none"}, "notes_on_the_results": {"notes": ["VASP then ran HSE06 on two of the defect's structures and on the perfect cell, with the atoms held. Those are the states that were stable in r²SCAN or might become so, with any other spin that lay lowest in PBEsol but that neither of the two could hold, and the hybrid hasn't tested any other charge. The valence-band top is the perfect cell's highest level, moved by r²SCAN's step from its k-point to the true top, and the gap of 2.3 eV is HSE06's by our DFT code. These values leave out spin–orbit coupling, which narrows the ground state's gap by 0.23 eV.", "As the Fermi level rises through the gap, the defect's charge goes from +1 to 0. (+1/0) is shallow: no deeper state of its electron was found, and a hydrogen-like model with a calculated band mass of 0.39 free-electron masses binds it by roughly 0.036 eV. No negative state was found to be stable in the gap.", "Counting from the valence-band top, the study from r²SCAN+rVV10's energies, in the same gap, has (+1/0) shallow, about 0.036 eV from the conduction-band bottom by a hydrogen-like model.", "At a charge of +1, it has 2 S at 2.93 Å, 1 Se at 3.08 Å and 3 Te at 3.26 to 3.31 Å, where Ba had 2 S at 3.26 Å, 1 Se at 3.31 Å and 3 Te at 3.43 to 3.47 Å.", "In HSE06 some of the charge is in a band at a charge of 0, so that state is left out.", "Where La has a partly filled d or f shell, its levels are less sure, since its structures and spins come from semilocal functionals, and a hybrid too can misplace such a shell. At a charge of −1 the extra electrons spread widely from each of the search's usual starting structures that settled in PBEsol, whose conduction band lies too low. So four distorted starting structures were relaxed again at a k-point where that band lies 0.33 eV higher. None gave a settled structure with those electrons localised in the gap. A DX centre isn't ruled out.", "These further numbers aren't settled. A state at a charge of 0 isn't counted, since some of the charge is in a band. If it is counted, then by HSE06's own states, at +1 and 0, (+1/0) lies 0.03 eV inside the conduction band. The energy of so spread an electron depends on the cell. At its one k-point, the perfect crystal's lowest empty level lies 0.25 eV above the conduction-band bottom, and the electron gains up to 0.07 eV by exchange with itself."], "on_the_method": {"known_error": "Twenty donors' levels were 0.13 eV from measured ones on average, but the eight deeper than 0.1 eV were 0.3 off and the worst 1.2."}}, "run_times": {"this_property": ["Our DFT code, r²SCAN single point, 2 runs (12 atoms): 15 s (3×3×3 k-mesh) and 36 s (100 k-points) on 4 vCPUs (AMD EPYC).", "Our DFT code, r²SCAN single point with band energies, 3 runs (12 atoms, 3×3×3 k-mesh): from 11 s (bands at 47 k-points) to 21 s (bands at 75 k-points) on 16 vCPUs (AMD EPYC), summing to 43 s.", "Our DFT code, HSE06 single point with band energies (12 atoms, 3×3×3 k-mesh, bands at 3 k-points): 3.8 min on 16 vCPUs (Intel Xeon).", "Our DFT code, r²SCAN single point with band energies (12 atoms, 36 k-points, bands at 4 k-points): 29 s on 4 vCPUs (Intel Xeon).", "Our DFT code, r²SCAN DFPT Γ-point phonons, permittivity and Born charges with their ground state (12 atoms, 32 k-points, further k-points of its own for the field's response): 98 s on 16 vCPUs (Intel Xeon).", "pydefect, finite-size charge corrections, 11 runs: 2 to 4 s each on 4 vCPUs, summing to 30 s.", "Its runs, timed or not, include those on the perfect crystal, and the semilocal search for the defect's structures."]}}